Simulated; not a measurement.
{"formula": "BPO4", "space_group": "I-4", "property": "point defect", "of": {"defect": "O vacancy"}, "method": {"name": "DD-RSH-CAM supercell at one k-point, with the atoms held where r²SCAN left them after a search in PBEsol, and corrected for its size", "program": "VASP 6.6.1, with our DFT code for the band gap and the permittivities, and pydefect 0.10.1 for the correction", "known_error": "Seven anion vacancies' levels were 0.2 eV from measured ones on average."}, "notes": ["Charges from +2 to −4 were calculated, in a supercell of 78 atoms whose images lie 9.7 Å apart. There, at one mean-value k-point, away from Γ, VASP relaxed 20 defect structures with PBEsol, and then, with r²SCAN, the best at each charge that the defect held. A relaxation stops, often at its first step in the second functional, once it is predicted to gain under 4 meV more in the first or 8 meV in the second, and that gain is counted. One that runs out of steps may have up to 50 meV left. The size correction (after Kumagai and Oba) uses a static permittivity of 4.6 to 5.1 by axis.", "Only the nearest neighbours are listed, so longer bonds may be left out.", "In our tests on nine oxides of Zn, Cd or main-group metals, DD-RSH-CAM's gap was always wider than the measured one, by 0.7 eV on average. So this gap may be too wide, and levels may lie nearer one edge or both than is given.", "The remaining notes are on the crystal's structure and ground state.", "The gap in r²SCAN is typically 20 to 30% too narrow, by our tests."], "caution": "Some of these results are doubtful; see the notes after them.", "values": {"host_band_gap_eV": 12.42, "stable_charges": null, "transition_levels": [{"charges": "+2/+1", "above_valence_band_eV": 4.1, "below_conduction_band_eV": 8.32}, {"charges": "+1/0", "above_valence_band_eV": 4.76, "below_conduction_band_eV": 7.66}, {"charges": "0/-2", "above_valence_band_eV": null, "below_conduction_band_eV": null}]}, "structure": {"cell": {"a": 4.351, "c": 6.66}, "sites": [["B", "2a", 0, 0, 0], ["P", "2c", 0, 0.5, 0.25], ["O", "8g", 0.1387, 0.2414, 0.1231]], "relaxed_in": "r²SCAN", "starting_structure": "a measured one from the Crystallography Open Database"}, "ground_state": {"method": "r²SCAN", "program": "our DFT code", "energy_above_hull_meV_per_atom": 0, "magnetic_order": "none"}, "notes_on_the_results": {"notes": ["VASP then ran DD-RSH-CAM on seven of the defect's structures and on the perfect cell, with the atoms held. Those are the states that were stable in r²SCAN or might become so, and the hybrid hasn't tested any other charge. The valence-band top is the perfect cell's highest level, moved by r²SCAN's step from its k-point to the true top, and the gap of 12.4 eV is DD-RSH-CAM's by our DFT code. DD-RSH-CAM's share of exact exchange falls from 100% at short range to 40% at long range, which is the inverse of the crystal's electronic permittivity, and is half way between at 0.3 Å.", "The study in r²SCAN has these doubts. At a charge of −2, but for the move of the conduction-band bottom to HSE06's, electrons are bound hardly more deeply than in the perfect crystal, if at all, and may lie on the host. So that charge isn't counted. A charge more negative than −2 would be unusual for this defect, and isn't counted. Whether a charge more negative than 0 is stable isn't known, since that turns on an energy that this method can't give. The hybrid ran only on its structures, so a level beside a charge of −2 and −3 isn't settled here either.", "As the Fermi level rises through the gap, the defect's charge seems to go from +2 to +1, then 0, then −2, then −3, then −4. (+2/+1) lies 4.10 eV above the valence-band top and 8.32 eV below the conduction-band bottom. (+1/0) lies 4.76 eV above the valence-band top and 7.66 eV below the conduction-band bottom. (0/−2) isn't settled, and came out 9.71 eV above the valence-band top and 2.71 eV below the conduction-band bottom. It takes more than one electron at once (negative U), and there the charge −1 lies 0.63 eV higher. (−2/−3) isn't settled, and came out 11.57 eV above the valence-band top and 0.85 eV below the conduction-band bottom. (−3/−4) isn't settled, and came out 12.37 eV above the valence-band top and 0.05 eV below the conduction-band bottom.", "Counting from the valence-band top, the study from r²SCAN's energies, in HSE06's gap of 9.5 eV, has (+2/+1) at 2.28 eV; (+1/0) at 2.83 eV; (0/−2) at 7.47 eV; (−2/−3) at 9.14 eV. That puts (+2/+1) 7.24 eV, (+1/0) 6.69 eV, (0/−2) 2.05 eV and (−2/−3) 0.37 eV below HSE06's conduction-band bottom. Not all of that study's levels are settled.", "At a charge of +2, its nearest B (at first 1.46 Å away) moves about 0.5 Å outwards, and its nearest P (at first 1.53 Å away) moves about 0.6 Å outwards. At a charge of +1, with one unpaired electron and 66% of the atoms' spin on one P and one O, its nearest B (at first 1.46 Å away) moves about 0.45 Å outwards, and its nearest P (at first 1.53 Å away) moves about 0.1 Å outwards. At a charge of 0, its nearest B (at first 1.46 Å away) moves about 0.2 Å inwards, and its nearest P (at first 1.53 Å away) moves about 0.3 Å inwards. At a charge of −2, one O atom nearby moves 1.3 Å away from the site, and then has 1 B at 1.43 Å and 1 P at 1.69 Å, while one other O atom moves 0.8 Å away from the site. At a charge of −3, with one unpaired electron and 43% of the atoms' spin on one P, one O atom nearby moves 1.1 Å away from the site, and then has 1 B at 1.40 Å and 1 P at 1.76 Å, while one other O atom moves 0.9 Å.", "At a charge of −4, DD-RSH-CAM leaves a force of 1.9 eV/Å, net of any in the perfect cell, on an atom, so that state might gain up to some tenths of an eV by relaxing.", "That near the conduction-band bottom, and at so high a charge, (−3/−4) may not lie in the gap at all, given the error of the correction for the cell's size. At a charge of −3 or −4 the defect has more electrons than its kind usually holds. The extra electrons may be trapped on the host's atoms beside it, and no run shows whether they would be lower if trapped far away."]}, "run_times": {"this_property": ["Our DFT code, r²SCAN DFPT permittivity and Born charges with their ground state (6 atoms, 144 k-points, further k-points of its own for the field's response): 6 s on 4 vCPUs (AMD EPYC).", "Our DFT code, RPA@r²SCAN dielectric matrix at one q-point with its ground state (6 atoms, 2×2×2 k-mesh, 566 empty bands, 150 eV screening cutoff): 4 s on 4 vCPUs (AMD EPYC).", "Our DFT code, DD-RSH-CAM single point (6 atoms, 75 k-points): 8 s on 16 vCPUs (AMD EPYC).", "Our DFT code, DD-RSH-CAM's screened stand-in single point with band energies (6 atoms, 75 k-points, bands at 4 k-points): 14 s on 16 vCPUs (AMD EPYC).", "Our DFT code, r²SCAN single point (6 atoms, 144 k-points): 3 s on 4 vCPUs (AMD EPYC).", "Our DFT code, HSE06 single point with band energies (6 atoms, 75 k-points, bands at 4 k-points): 16 s on 16 vCPUs (AMD EPYC).", "Our DFT code, r²SCAN single point with band energies (6 atoms, 7×7×7 k-mesh, bands at 4 k-points): 8 s on 4 vCPUs (AMD EPYC).", "Our DFT code, r²SCAN DFPT Γ-point phonons, permittivity and Born charges with their ground state (6 atoms, 144 k-points, further k-points of its own for the field's response): 12 s on 4 vCPUs (AMD EPYC).", "pydefect, finite-size charge corrections, 28 runs: 2 to 3 s each on 4 vCPUs, summing to 58 s.", "Its runs, timed or not, include those on the perfect crystal, and the semilocal search for the defect's structures."]}}